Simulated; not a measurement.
{"formula": "MgZrPt2", "space_group": "Fm-3m", "property": "surface energy and work function", "of": {"face": "(1 1 1)", "termination": "half a plane of Mg, with Pt at 0.94 Å beneath it as cut"}, "method": {"name": "r²SCAN on a slab", "program": "dft", "known_error": "In our r²SCAN tests, work functions were 0.2 eV too low on average and up to 0.7 (37 faces of 16 crystals), and five elements' mean surface energies within 21% of measurement; compounds' are untested."}, "notes": ["The surface stress is rough: in our test on one face of a metal, it went from 0.8 to 1.9 N/m with the mesh and the thickness.", "The cut leaves half of one plane on each side, and a face that ends in a whole plane can have very different values.", "The cut breaks 21.7 Mg–Pt (2.82 Å), 16.3 Mg–Zr (3.26 Å), 16.3 Pt–Pt (3.26 Å) and 10.9 Zr–Pt (2.82 Å) bonds per nm², for the two new faces together.", "The slab is bare and stoichiometric. A learned potential (PET-OMat) chose its cut and starting positions, from which r²SCAN relaxed it. A reconstruction may have been missed, and no other thickness was tried.", "The values leave out spin–orbit coupling."], "values": {"surface_energy_J_per_m2": 1.46, "work_function_eV": 3.96, "tensile_surface_stress_averaged_over_directions_N_per_m": 1.6, "outer_atoms_move_out_from_slab_middle_A": {"Mg": -0.12}}, "structure": {"cell": {"a": 6.518}, "sites": [["Mg", "4a", 0, 0, 0], ["Zr", "4b", 0.5, 0.5, 0.5], ["Pt", "8c", 0.25, 0.25, 0.25]], "relaxed_in": "r²SCAN", "starting_structure": "a calculated one from the Alexandria database", "slab": {"atoms": 32, "thickness_A": 15.1, "surface_cell": {"a": 4.61, "b": 7.98, "gamma": 90.0}}}, "ground_state": {"method": "r²SCAN", "program": "dft", "energy_above_hull_meV_per_atom": 26, "magnetic_order": "none"}, "notes_on_the_results": {"notes": ["Another cut of this face gives 1.46 J/m², as the mean of its two sides."]}, "run_times": {"this_property": ["The learned potential PET-OMat, first guess at the structure, which DFT may not use (4 atoms): 9 s on 4 vCPUs (AMD EPYC).", "The learned potential PET-OMat, screening and relaxations of candidate slabs, 3 runs (at most 112 atoms): from 21 s (1 face) to 2.2 min (8 faces) on 16 vCPUs, summing to 3.0 min.", "r²SCAN relaxation in a fixed cell, 5 runs (cell with vacuum): from 23 s (20 atoms, 64 k-points, 4 steps) to 58 s (32 atoms, 40 k-points, 5 steps) on 16 vCPUs (Intel Xeon), summing to 3.4 min.", "r²SCAN single point, 5 runs: from 30 s (20 atoms, 144 k-points, cell with vacuum) to 68 s (32 atoms, 84 k-points, cell with vacuum) on 16 vCPUs (Intel Xeon), summing to 3.7 min.", "r²SCAN single point, 4 runs: from 45 s (4 atoms, 2,592 k-points) to 90 s (4 atoms, 3,132 k-points) on 4 vCPUs (Intel Xeon), summing to 4.0 min.", "Together these used 3.0 vCPU-hours.", "These runs were for 5 cuts of its faces together."]}}